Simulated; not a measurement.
{"formula": "C6H3KN2O4", "space_group": "Cc", "property": "refractive index and optical absorption", "method": {"name": "r²SCAN+rVV10 by independent particles, moved to HSE06's gap, without excitons, local fields, phonons or spin–orbit coupling", "program": "dft", "known_error": "In our tests on 54 crystals with direct gaps over 1.2 eV, it missed the refractive index measured below the gap by 3% on average, while Abbe numbers were about a quarter too high, and absorption near the edge was often only half the measured."}, "notes": ["Local fields, which are strong in a molecule or a molecular ion, would lower the index most along its bonds, and can halve the birefringence, though they hardly changed a carbonate's.", "The onsets share the error of HSE06's gap. In our tests on 150 semiconductors to which it gave 1 to 4 eV, HSE06 missed the measured gap by 0.3 eV on average, and was up to about 1 eV too narrow in ionic ones.", "Coordinates of k are in the reciprocal axes of the conventional cell.", "The remaining notes are on the crystal's structure and ground state.", "The gap in r²SCAN+rVV10 is typically 20 to 30% too narrow, by our tests."], "caution": "Some of these results are doubtful; see the notes after them.", "values": {"refractive_index_at_long_wavelengths": 1.7, "electronic_permittivity": 2.88, "refractive_index_at_589_nm": 1.73, "refractive_index_at_589_nm_by_polarisation": {"at 41° from a": 1.46, "along b": 1.85, "at 43° from c": 1.85}, "birefringence_at_long_wavelengths": 0.361, "birefringence_at_589_nm": 0.395, "abbe_number": 30, "onset_of_direct_absorption_at_1_per_μm_eV": 4.05, "onset_above_band_gap_eV": 0.18, "onset_of_direct_absorption_at_10_per_μm_eV": 5.16, "direct_absorption_at_589_nm_per_μm": 0, "efficiency_of_an_ideal_solar_cell_0.5_μm_thick_by_direct_absorption_percent": 0.0}, "structure": {"cell": {"a": 4.207, "b": 12.348, "c": 13.736, "beta": 91.99}, "sites": [["K", "4a", 0, -0.0004, 0], ["C", "4a", -0.0008, 0.4406, 0.7489], ["C", "4a", 0.0984, 0.2716, 0.1069], ["C", "4a", 0.1803, 0.2838, 0.8161], ["C", "4a", 0.3156, 0.216, 0.1814], ["C", "4a", 0.3964, 0.2276, 0.8904], ["C", "4a", 0.4977, 0.2753, 0.2488], ["O", "4a", 0.0656, 0.2064, 0.4429], ["O", "4a", 0.0902, 0.3714, 0.1021], ["O", "4a", 0.4045, 0.128, 0.8956], ["O", "4a", 0.4308, 0.2942, 0.5544], ["N", "4a", 0.1784, 0.3919, 0.8177], ["N", "4a", 0.3193, 0.1078, 0.1801], ["H", "4a", -0.0001, 0.4718, 0.2488], ["H", "4a", 0.244, 0.2497, 0.4975], ["H", "4a", 0.4973, 0.363, 0.2487]], "relaxed_in": "r²SCAN+rVV10", "starting_structure": "a measured one from the Crystallography Open Database"}, "ground_state": {"method": "r²SCAN+rVV10", "program": "dft", "energy_above_hull_meV_per_atom": 185, "magnetic_order": "none"}, "notes_on_the_results": {"notes": ["Every transition is moved up by 1.23 eV, which makes the least direct gap 3.95 eV, as in HSE06. The band gap in HSE06 is 3.87 eV, and without phonons nothing is absorbed between the two.", "The transition across r²SCAN+rVV10's least direct gap, at the zone-boundary point k = (0, 1, 0), is weak: its Kane energy 2|p|²/m is 0.03 eV, as a mean over polarisations. The first transition at that point whose mean Kane energy is 1 eV or more lies 1.23 eV higher.", "Some polarisation reaches 1 per μm at 3.97 eV, but from 4.26 to 4.56 eV none does, and only at 4.87 eV do they all. The first polarisation lies at 6° from a and the last along b, 90° apart. In between, the strongest absorption falls back to 0.69 per μm, at 4.38 eV.", "Up to 11 eV, the mean ε₂, smoothed, has 5 peaks, of which the lowest in energy and the most prominent are 2.2 at 5.3 eV, 4.6 at 6.5 eV, 2.5 at 7.3 eV and 1.9 at 8.3 eV.", "A weaker band lies below the main absorption, and the onset at 1 per μm may be either's."]}, "run_times": {"this_property": ["HSE06 single point with band energies (32 atoms, 24 k-points, bands at 5 k-points): 44 s on 16 vCPUs (AMD EPYC).", "r²SCAN+rVV10 single point with independent-particle optics, 2 runs (32 atoms, 48 k-points): 26 s (1 k-point for the optics, 47 empty bands) and 6.2 min (83 empty bands) on 16 vCPUs (AMD EPYC).", "Together these used 2.0 vCPU-hours."]}}